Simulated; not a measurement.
{"material": "amorphous Ga₃₇Zn₂₉Sn₂₁Al₁₃ oxide", "nominal_atomic_percent": {"Al": 5.28, "Ga": 15.04, "O": 59.35, "Sn": 8.54, "Zn": 11.79}, "how_its_cells_were_made": "The learned potential PET-MAD-S 1.6 cooled 6 melts of about 99 atoms (starting temperature 3300 to 4100 K) at 72 to 220 K/ps, with its pressure corrected to DFT's, to 45% of their starting temperature, and then to 300 K in a few ps. VASP, in r²SCAN+rVV10 without spin, then relaxed each glass's atoms and volume at 0 K. Springs kept the hot anions from pairing. So fast a quench leaves more disorder than a real glass has, and the composition may really crystallise or unmix.", "cell": "Number 1 of 6. One cell's values scatter about the glass's.", "atoms_in_the_cell": {"Al": 5, "Ga": 15, "O": 60, "Sn": 9, "Zn": 12}, "structure": {"method": "A learned potential's quench, last relaxed in r²SCAN+rVV10 by our DFT code.", "cubic_cell_side_angstrom": 10.694, "positions_angstrom": {"Al": [[10.64, 7.45, 8.46], [8.52, 9.6, 9.55], [6.3, 8.42, 7.61], [9.25, 9.25, 6.63], [6.96, 4.17, 3.37]], "Ga": [[4.67, 3.46, 7.85], [2.79, 1.27, 7.21], [3.49, 9.44, 9.2], [10.04, 8.09, 1.0], [6.97, 0.87, 3.1], [1.11, 2.46, 0.7], [4.29, 3.68, 4.55], [3.28, 4.35, 10.57], [1.84, 2.23, 4.12], [9.38, 2.69, 2.94], [1.6, 5.35, 5.3], [9.75, 1.39, 5.51], [6.3, 9.5, 1.18], [9.14, 9.44, 3.33], [2.08, 7.14, 0.18]], "O": [[3.62, 7.87, 10.04], [5.96, 0.64, 4.59], [9.11, 0.63, 9.15], [1.18, 8.53, 0.91], [0.08, 5.9, 4.5], [1.2, 1.87, 7.96], [7.39, 9.75, 2.64], [1.44, 6.89, 9.14], [4.1, 1.79, 8.49], [2.23, 10.2, 8.1], [8.83, 1.06, 3.85], [8.47, 8.1, 10.66], [5.07, 9.57, 8.15], [6.67, 5.91, 3.02], [8.02, 5.21, 0.41], [5.05, 4.07, 2.91], [0.05, 6.22, 1.02], [5.71, 0.57, 1.69], [3.6, 4.67, 8.75], [10.3, 9.09, 9.2], [6.43, 4.02, 7.81], [9.65, 6.12, 9.02], [3.7, 1.9, 3.53], [8.81, 4.36, 3.59], [5.82, 7.67, 1.1], [8.9, 2.65, 6.57], [6.56, 3.7, 5.05], [0.84, 4.78, 6.88], [3.06, 2.71, 0.7], [8.65, 8.9, 5.05], [9.21, 7.57, 2.66], [8.42, 5.79, 6.17], [10.43, 7.95, 6.81], [4.21, 2.7, 6.19], [4.65, 5.37, 5.64], [6.68, 2.29, 9.92], [10.24, 0.02, 6.63], [0.38, 9.7, 3.82], [5.95, 7.58, 6.09], [9.51, 3.41, 9.2], [1.22, 3.99, 10.18], [1.21, 1.6, 2.44], [3.02, 10.19, 2.37], [4.14, 0.01, 10.45], [7.95, 9.06, 7.85], [2.19, 0.91, 5.49], [3.46, 9.26, 5.35], [7.37, 2.69, 2.34], [2.46, 6.77, 6.14], [2.44, 4.03, 4.36], [2.93, 5.77, 1.05], [9.81, 9.95, 1.56], [6.32, 6.89, 8.53], [0.02, 2.67, 4.57], [5.2, 4.94, 0.31], [1.05, 0.71, 0.01], [10.19, 3.26, 1.35], [6.75, 1.09, 7.55], [6.9, 10.06, 10.2], [3.77, 7.07, 3.36]], "Sn": [[8.09, 2.33, 8.41], [1.06, 10.28, 1.97], [3.83, 1.12, 1.6], [9.97, 4.78, 10.58], [5.65, 0.64, 9.22], [4.13, 7.39, 5.24], [4.8, 5.94, 2.14], [6.53, 5.41, 6.32], [0.41, 0.25, 8.82]], "Zn": [[10.05, 5.72, 2.78], [7.87, 6.51, 9.53], [7.62, 6.92, 1.7], [9.47, 7.12, 5.21], [2.35, 5.84, 7.85], [4.09, 0.14, 4.45], [0.54, 3.59, 8.26], [6.23, 1.95, 5.91], [9.61, 4.31, 5.59], [5.16, 6.73, 10.04], [6.76, 3.66, 0.56], [1.56, 9.68, 5.3]]}}, "density": {"method": "The volume that VASP's r²SCAN+rVV10 gave after the learned potential's quench.", "known_error": "It was 4% from the measured density (root mean square) in 45 oxide glasses and dense films.", "g_per_cm3": 5.42}, "thermal_conductivity": {"method": "Calculated by the harmonic theory of Allen and Feldman, in r²SCAN+rVV10 without spin, by our plane-wave PAW DFT code. That relaxed the cell's atoms again at its volume, to 0.003 eV/Å, and found its force constants by perturbation theory, at 500 eV and Γ. They were interpolated to 4×4×4 wavevectors, with the long-ranged forces of the Born charges. A mode's diffusivity sums its couplings to the others by the heat flux, and we gave that sum's delta function a Gaussian's standard deviation of 1.1 meV, which is four spacings of the lower half of the modes. The modes have Bose–Einstein statistics, and the structure is frozen at every temperature. Anharmonicity, the long free paths of sound waves, any electrons' heat and a film's interfaces are left out.", "known_error": "It usually reads low, and it failed its check on films. For about 55 bulk oxide glasses at room temperature, it gave a median 0.8 of the measured value, and 0.65 to 1.1 for eight in ten. About a quarter of those were measured as diffusivities, which we multiplied by our own heat capacities. For 19 oxide and nitride films the median was 0.8 too, but that range was 0.5 to 1.6, and it predicted the changes between one laboratory's films no better than assuming none. In–Zn and In–Ga–Zn oxides read 0.45 to 0.75, and no oxide of Hf or Zr could be checked. Other temperatures are nearly unchecked, and the cold values can be much lower still, as Si₃N₄'s was at 100 K.", "at_300_k_w_per_m_k": 0.774, "along_x_y_and_z_at_300_k_w_per_m_k": [0.798, 0.777, 0.747], "by_temperature_w_per_m_k": {"100 K": 0.417, "150 K": 0.558, "200 K": 0.657, "250 K": 0.725, "300 K": 0.774, "400 K": 0.834, "500 K": 0.867, "600 K": 0.887}}, "dielectric_response": {"method": "Perturbation theory in r²SCAN+rVV10 by our DFT code, on a shifted 2×2×2 mesh, with the ions' part from the harmonic modes at Γ. One soft mode can dominate that part in a cell.", "known_error": "These weren't themselves checked against measurements. In 356 oxide cells both constants were a median 2% above those of a method in VASP, whose static constant erred by about 25% against measured oxides. That one was 1.6 to 1.8 times too high for five of nine films with much La or Zr, and only 0.4 to 0.6 of the four highest measured constants, those of Nb₂O₅, SrTa₂O₆, LaLuO₃ and a bismuth borate.", "electronic_dielectric_constant": 3.73, "static_dielectric_constant": 15.0, "mean_born_charges_e": {"Al": 2.8, "Ga": 2.98, "O": -1.99, "Sn": 3.91, "Zn": 2.13}}, "notes_on_the_results": {"remarks": ["1 of the 6 melts showed Bragg peaks at first, and ended amorphous only when cooled again, faster."]}, "run_times": ["r²SCAN+rVV10 relaxation, perturbation theory with a field and Allen–Feldman sums in our DFT code (101 atoms): 582 s on 16 vCPUs (AMD EPYC)."]}